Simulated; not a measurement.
{"formula": "CeU3O8", "space_group": "Cmmm", "property": "Bader charges", "method": {"name": "r²SCAN+U (U = 1 eV on Ce and 1 eV on uranium), with Bader's analysis of the density", "program": "our DFT code", "known_error": "In our tests on over 100 crystals, our DFT code's and VASP's mean charges of an element differed by 0.01 e in the median, and by about 0.3 e at most, in perchlorates, where our DFT code's match a calculation with all the electrons."}, "notes": ["Sites are numbered by element in the order of the structure's list, and are given only where an element's atoms differ by 0.05 e or more.", "A Bader charge is not an oxidation state: in a salt it's usually smaller, and in an alloy it also counts how the atoms share the space.", "Our own script averages the atoms' charges, and gives any maximum of the density on a bond between two like atoms of a non-metal or metalloid to those atoms.", "Electrons between the atoms, as in an electride, count as an atom's unless the density has a maximum there.", "The values leave out spin–orbit coupling.", "The remaining notes are on the crystal's structure and ground state.", "The ground state's moments on uranium are the spins alone, without the orbital moments that spin–orbit coupling brings. The real moments on uranium, and their order, may be quite different, or they may vanish.", "r²SCAN+U can choose the wrong magnetic order, or give one to a crystal that really has none."], "caution": "The crystal's structure or ground state is in some doubt; see the notes after the results.", "values": {"mean_charges_e": {"Ce": 2.22, "U": 2.7, "O": -1.29}, "charges_of_unlike_sites_e": {"U1": 2.81, "U2": 2.65}, "mean_basin_volumes_Å3": {"Ce": 16.5, "U": 15.7, "O": 12.6}}, "structure": {"cell": {"a": 7.729, "b": 10.938, "c": 3.886}, "sites": [["Ce", "2a", 0, 0, 0], ["U", "2b", 0.5, 0, 0], ["U", "4f", 0.25, 0.25, 0.5], ["O", "4j", 0, 0.1354, 0.5], ["O", "4j", 0, 0.3825, 0.5], ["O", "8p", 0.2355, 0.3744, 0]], "relaxed_in": "r²SCAN+U (U = 1 eV on Ce and 1 eV on uranium)", "starting_structure": "a calculated one, made by putting other elements into a structure from the Materials Project or the Crystallography Open Database and relaxing it with the learned potential PET-OMat"}, "ground_state": {"method": "r²SCAN+U", "program": "our DFT code", "energy_above_hull_meV_per_atom": 0, "magnetic_order": "ferromagnetic", "kind_of_order_is_decided_in_this_method": false}, "repeats": [{"of": "Bader's analysis", "report": ["The program critic2 divided VASP's r²SCAN+U density of our DFT code's structure among the atoms by Bader's method.", "VASP can't search for the lowest filling of the f orbitals, so it was started from the one that our DFT code found, and kept that.", "Bader charges, in e, as each element's mean: Ce +2.22, U +2.71 and O −1.29.", "Where an element's atoms differ, their charges by site are: U1 +2.82 and U2 +2.65."]}], "notes_on_the_results": {"notes": ["The remaining notes are on the crystal's structure and ground state.", "The magnetic order is undecided, since the lowest states are too close to rank with confidence.", "The gap depends on the order: in r²SCAN+U and on the same k-points, another state, with opposed spins and no net moment, has a gap of 0.32 eV.", "An order of the f orbitals strains the crystal by up to 0.5% and shifts atoms by up to 0.09 Å, which is averaged out in the structure that is given.", "The crystal comes out as a metal with its U, which suits insulators: a U favours moments, and an order of charges or orbitals that would open a gap can be missed.", "Spin–orbit coupling takes the ground state's density of states at the Fermi level from 0.09 to 0.07 per eV per atom."]}, "run_times": {"this_property": ["Our DFT code, r²SCAN+U single point with Bader charges (12 atoms, 640 k-points, spin-polarised): 6.6 min on 16 vCPUs (Intel Xeon)."]}}